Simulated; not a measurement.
{"material": "amorphous La₅₃Si₃₀Ta₁₇ oxide", "nominal_atomic_percent": {"La": 18.79, "O": 64.54, "Si": 10.64, "Ta": 6.03}, "how_its_cells_were_made": "The learned potential PET-MAD-S 1.6 cooled 6 melts of about 100 atoms (starting temperature 3800 to 4100 K) at 84 to 91 K/ps, with its pressure corrected to DFT's, to 45% of their starting temperature, and then to 300 K in a few ps. VASP, in r²SCAN+rVV10 without spin, then relaxed each glass's atoms and volume at 0 K. Springs kept the hot anions from pairing. So fast a quench leaves more disorder than a real glass has, and the composition may really crystallise or unmix.", "cell": "Number 1 of 6. One cell's values scatter about the glass's.", "atoms_in_the_cell": {"La": 18, "O": 62, "Si": 10, "Ta": 6}, "structure": {"method": "A learned potential's quench, last relaxed in r²SCAN+rVV10 by our DFT code.", "cubic_cell_side_angstrom": 11.154, "positions_angstrom": {"La": [[3.05, 10.75, 2.29], [10.8, 8.01, 3.84], [2.17, 10.88, 7.05], [7.83, 2.84, 6.65], [4.34, 7.23, 5.4], [8.66, 4.06, 2.27], [0.66, 3.36, 8.08], [4.13, 2.49, 9.42], [5.54, 5.49, 8.16], [1.78, 4.41, 3.66], [6.91, 8.48, 2.98], [9.25, 10.47, 6.06], [7.95, 0.84, 0.48], [3.75, 8.7, 9.86], [0.19, 9.69, 10.98], [7.88, 8.24, 9.55], [4.86, 3.25, 2.5], [0.91, 6.05, 0.39]], "O": [[0.99, 6.48, 7.64], [2.7, 4.35, 1.32], [3.08, 2.04, 7.08], [10.51, 7.61, 9.69], [3.62, 7.04, 7.71], [3.34, 1.86, 1.09], [11.09, 4.62, 9.98], [9.6, 1.76, 1.96], [8.86, 7.25, 2.67], [4.15, 11.13, 9.03], [9.5, 5.88, 0.51], [3.3, 2.89, 4.33], [9.08, 7.88, 7.45], [2.78, 4.59, 8.31], [0.18, 8.81, 6.15], [5.83, 2.44, 4.99], [0.57, 1.65, 3.6], [6.28, 1.33, 9.84], [7.59, 5.72, 9.75], [7.35, 7.27, 0.71], [6.51, 6.98, 4.71], [7.37, 10.73, 2.5], [0.58, 1.01, 8.63], [7.01, 2.23, 2.48], [8.89, 3.86, 4.74], [4.88, 0.73, 3.17], [9.33, 3.9, 8.24], [5.54, 3.15, 7.57], [0.73, 0.22, 1.44], [0.32, 4.23, 5.7], [6.5, 8.33, 6.94], [8.1, 1.09, 5.05], [5.23, 4.49, 10.37], [8.98, 8.98, 0.37], [9.71, 6.28, 5.41], [4.02, 5.66, 3.44], [2.0, 2.87, 10.24], [9.14, 1.16, 7.79], [7.39, 5.48, 6.78], [0.22, 0.61, 5.99], [5.57, 7.21, 9.82], [2.01, 10.67, 4.42], [6.38, 10.88, 7.61], [8.59, 8.58, 4.82], [10.55, 10.39, 3.91], [4.24, 4.9, 6.0], [10.71, 5.11, 3.36], [6.25, 9.9, 10.11], [1.98, 6.87, 2.58], [2.53, 9.39, 0.46], [1.48, 9.15, 8.66], [4.21, 8.3, 3.16], [6.47, 4.89, 1.7], [6.33, 10.24, 5.02], [2.36, 6.7, 9.92], [4.22, 9.57, 6.5], [10.14, 10.01, 8.41], [8.55, 3.27, 11.06], [4.39, 6.79, 1.03], [0.73, 2.89, 1.44], [10.89, 7.85, 1.37], [9.81, 0.46, 10.37]], "Si": [[5.79, 11.11, 9.16], [2.18, 2.94, 0.66], [2.42, 6.16, 8.39], [10.2, 0.47, 8.79], [0.02, 1.53, 2.05], [9.21, 7.46, 1.09], [3.61, 6.92, 2.48], [0.55, 0.23, 4.45], [5.82, 9.79, 6.5], [10.18, 4.8, 4.91]], "Ta": [[6.69, 0.8, 3.78], [5.96, 5.97, 0.19], [4.3, 3.05, 5.98], [9.17, 4.61, 9.97], [11.15, 8.14, 7.95], [8.0, 7.1, 6.0]]}}, "density": {"method": "The volume that VASP's r²SCAN+rVV10 gave after the learned potential's quench.", "known_error": "It was 4% from the measured density (root mean square) in 45 oxide glasses and dense films.", "g_per_cm3": 5.81}, "thermal_conductivity": {"method": "Calculated by the harmonic theory of Allen and Feldman, in r²SCAN+rVV10 without spin, by our plane-wave PAW DFT code. That relaxed the cell's atoms again at its volume, to 0.003 eV/Å, and found its force constants by perturbation theory, at 500 eV and Γ. They were interpolated to 4×4×4 wavevectors, with the long-ranged forces of the Born charges. A mode's diffusivity sums its couplings to the others by the heat flux, and we gave that sum's delta function a Gaussian's standard deviation of 1.1 meV, which is four spacings of the lower half of the modes. The modes have Bose–Einstein statistics, and the structure is frozen at every temperature. Anharmonicity, the long free paths of sound waves, any electrons' heat and a film's interfaces are left out.", "known_error": "It usually reads low, and it failed its check on films. For about 55 bulk oxide glasses at room temperature, it gave a median 0.8 of the measured value, and 0.65 to 1.1 for eight in ten. About a quarter of those were measured as diffusivities, which we multiplied by our own heat capacities. For 19 oxide and nitride films the median was 0.8 too, but that range was 0.5 to 1.6, and it predicted the changes between one laboratory's films no better than assuming none. In–Zn and In–Ga–Zn oxides read 0.45 to 0.75, and no oxide of Hf or Zr could be checked. Other temperatures are nearly unchecked, and the cold values can be much lower still, as Si₃N₄'s was at 100 K.", "at_300_k_w_per_m_k": 0.602, "along_x_y_and_z_at_300_k_w_per_m_k": [0.6, 0.54, 0.667], "by_temperature_w_per_m_k": {"100 K": 0.343, "150 K": 0.445, "200 K": 0.517, "250 K": 0.567, "300 K": 0.602, "400 K": 0.647, "500 K": 0.673, "600 K": 0.689}}, "dielectric_response": {"method": "Perturbation theory in r²SCAN+rVV10 by our DFT code, on a shifted 2×2×2 mesh, with the ions' part from the harmonic modes at Γ. One soft mode can dominate that part in a cell.", "known_error": "These weren't themselves checked against measurements. In 356 oxide cells both constants were a median 2% above those of a method in VASP, whose static constant erred by about 25% against measured oxides. That one was 1.6 to 1.8 times too high for five of nine films with much La or Zr, and only 0.4 to 0.6 of the four highest measured constants, those of Nb₂O₅, SrTa₂O₆, LaLuO₃ and a bismuth borate.", "electronic_dielectric_constant": 3.73, "static_dielectric_constant": 17.8, "mean_born_charges_e": {"La": 4.17, "O": -2.27, "Si": 3.23, "Ta": 5.6}}, "run_times": ["r²SCAN+rVV10 relaxation, perturbation theory with a field and Allen–Feldman sums in our DFT code (96 atoms): 558 s on 16 vCPUs (AMD EPYC)."]}